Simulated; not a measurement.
{"formula": "CuSbSe2", "space_group": "Pnma", "property": "one free layer's structure and bands, and the energy to peel it off the crystal", "method": {"name": "r²SCAN+rVV10, with HSE06 for the gap that is marked so", "program": "dft", "known_error": "In our tests its exfoliation energies lay within the wide scatter of measurements for three crystals and 35% under the one measurement for a fourth, the gaps of 11 monolayers were on average a fifth narrower than tunnelling spectra give on a substrate (which itself narrows them), and the ionisation energies of three dichalcogenides were within 0.15 eV of the usual values on a substrate, so that with the narrow gaps their affinities came out 0.4 to 0.6 eV too large, while wide-gap BN's ionisation energy was 1.5 eV too small. Those tests were all without HSE06."}, "notes": ["The layer's other figures leave out spin–orbit coupling.", "The layer was relaxed with about 14 Å of vacuum between its images, keeping its symmetry, and wasn't tested for distortions or unstable vibrations. Its cell is converged to about 0.3% by its stress, with any steps made between relaxations in fixed cells.", "The space group and the ground state are the bulk crystal's, as are the sizes of the errors in the later notes, though their warnings about the method hold for the layer too.", "The remaining notes are on the crystal's structure and ground state.", "r²SCAN+rVV10 puts Cu's and Ag's filled d levels too high, so such a compound's gap is typically 0.6 to 1.1 eV too narrow, and can close."], "caution": "Some of these results are doubtful; see the notes after them.", "values": {"exfoliation_energy_meV_per_Å2": 45.1, "exfoliation_energy_meV_per_atom": 142, "layer_band_gap_eV": 0.32, "layer_gap_is_direct": true, "layer_valence_top_at": "Γ", "layer_conduction_bottom_at": "Γ", "layer_band_gap_hse06_eV": 0.85, "layer_band_gap_with_spin_orbit_eV": 0.28, "layer_ionisation_energy_eV": 4.29, "layer_electron_affinity_eV": 3.97, "layer_magnetic_order": "none", "layer_thickness_between_outermost_nuclei_Å": 5.44, "layer_strain_when_freed_percent": {"least": -1.8, "greatest": 0.4}, "layer_spacing_in_the_crystal_Å": 7.46, "shortest_contact_between_layers_Å": 3.21}, "structure": {"free_layer": {"layer_group_in_its_standard_setting": "pm2_1b", "cell": {"a": 3.899, "b": 6.373, "gamma": 90.0}, "columns": ["element", "x", "y", "height_Å"], "atoms": [["Cu", 0.0, 0.6946, -1.199], ["Cu", 0.0, 0.1946, 1.199], ["Sb", 0.5, 0.1964, -2.722], ["Sb", 0.5, 0.6964, 2.722], ["Se", 0.5, 0.8064, -2.357], ["Se", 0.0, 0.3206, -1.054], ["Se", 0.0, 0.8206, 1.054], ["Se", 0.5, 0.3064, 2.357]], "relaxed_in": "r²SCAN+rVV10"}, "bulk_crystal": {"cell": {"a": 6.347, "b": 3.969, "c": 14.923}, "sites": [["Cu", "4c", 0.2462, 0.25, 0.1716], ["Sb", "4c", 0.2749, 0.25, 0.9404], ["Se", "4c", 0.1213, 0.25, 0.3236], ["Se", "4c", 0.3756, 0.25, 0.5972]], "relaxed_in": "r²SCAN+rVV10", "starting_structure": "a calculated one from the Materials Project"}}, "ground_state": {"method": "r²SCAN+rVV10", "program": "dft", "energy_above_hull_meV_per_atom": 0, "magnetic_order": "none"}, "notes_on_the_results": {"notes": ["Where the edges lie is less sure than the gap, since other valleys may come close.", "In HSE06, by the DFT code, at the same positions and without spin–orbit coupling, the layer's gap is 0.85 eV, direct or nearly so. The crystal's gap in HSE06 is 1.21 eV.", "In the DFT code's r²SCAN+rVV10, the layer's gap is 0.28 eV with spin–orbit coupling and 0.32 eV without. The gaps alone don't show whether it has inverted the bands.", "The shortest contact between the crystal's layers is Sb–Se, which may be partly a chemical bond, unlike those in the van der Waals crystals of our tests.", "The longer bonds between the layers would make the crystal count as three-dimensional if all were about 0.1 Å shorter, so calling it layered says little about how firmly the layers hold."]}, "run_times": {"this_property": ["r²SCAN+rVV10 single point, 6 runs (16 atoms, 120 k-points): 8 to 30 s each on 16 vCPUs, summing to 96 s.", "r²SCAN+rVV10 single point, 5 runs (8 atoms, cell with vacuum): from 10 s (24 k-points) to 36 s (40 k-points, spin-polarised) on 4 vCPUs (AMD EPYC), summing to 2.0 min.", "r²SCAN+rVV10 relaxation in a fixed cell, 5 runs (8 atoms, 40 k-points, cell with vacuum): from 12 s (5 steps) to 17 s (6 steps) on 16 vCPUs (AMD EPYC), summing to 71 s.", "r²SCAN+rVV10 single point with band energies, 2 runs (8 atoms, 40 k-points, bands at 81 k-points, cell with vacuum): 16 to 24 s each on 16 vCPUs.", "r²SCAN+rVV10 single point with band energies, 8 runs (8 atoms, 40 k-points, cell with vacuum): from 17 s to 21 s (both of those: bands at 7 k-points) on 4 vCPUs (AMD EPYC), summing to 2.6 min.", "HSE06 single point with band energies, 2 runs: 37 s (8 atoms, 30 k-points, bands at 4 k-points) and 58 s (16 atoms, 64 k-points, bands at 3 k-points) on 32 vCPUs (AMD EPYC).", "HSE06 single point (8 atoms, 30 k-points): 78 s on 32 vCPUs (AMD EPYC).", "r²SCAN+rVV10+SOC single point with band energies, 2 runs (8 atoms, 24 k-points, cell with vacuum): 14 s (bands at 13 k-points) and 23 s (with a search for the band edges over many further k-points) on 16 vCPUs (AMD EPYC).", "Together these used 2.9 vCPU-hours."]}}